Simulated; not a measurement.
{"formula": "BiS2", "space_group": "C2/m", "property": "Seebeck coefficient against doping and temperature", "of": {"carriers": "electrons"}, "method": {"name": "Boltzmann equation at a constant relaxation time, on r²SCAN's bands with spin–orbit coupling and without rVV10", "program": "The DFT code and BoltzTraP2 26.3.1", "known_error": "In our tests on 18 doped crystals with gaps under 1 eV in r²SCAN, it missed 76 measured coefficients by 24 μV/K in the median, and nine in ten by under 100."}, "notes": ["BoltzTraP2 interpolated the bands from 437 k-points that symmetry leaves distinct, and misses further points near the edges by about 1 meV.", "Each mass is that of one parabolic band with as many electrons and the same conductivity or Seebeck coefficient. Those are of the electrons alone, and count the undoped crystal's own among them.", "The values without an axis are for grains of all orientations side by side. In so low a symmetry the axes are the conductivity's principal ones, which are found anew at each doping and temperature.", "While one sign of carrier conducts, the coefficient depends on how the relaxation time changes with energy, and not on its length. The second set of values has scattering in proportion to the density of states, which in doped crystals missed measurements by more, nearly always falling short, and sometimes had the wrong sign.", "Doping only moves the Fermi level in the static crystal's bands, which is crude at 10²¹ per cm³. Phonon drag and polarons are left out, and whether the crystal can be so doped or so heated isn't calculated.", "The remaining notes are on the crystal's structure and ground state.", "Without spin–orbit coupling, the gap in r²SCAN+rVV10 of a compound of Pb, Bi or Po can be far wider than the real one, as it is in PbTe and Bi₂Te₃.", "With spin–orbit coupling a gap in r²SCAN+rVV10 is usually too narrow, so it needn't be nearer the real one than the gap without."], "caution": "Some of these results are doubtful; see the notes after them.", "values": {"net_doping_per_cm3": [1e+18, 1e+19, 1e+20, 1e+21], "seebeck_coefficient_microvolt_per_K": {"300 K": [-402, -220, -110, -48], "600 K": [-564, -371, -206, -84], "900 K": [-369, -451, -270, -113]}, "seebeck_coefficient_with_scattering_by_density_of_states_microvolt_per_K": {"300 K": [-314, -130, -3, -6], "600 K": [-436, -242, -74, -16], "900 K": [-419, -323, -141, -32]}, "seebeck_coefficient_by_axis_microvolt_per_K": {"best conducting": {"300 K": [-408, -226, -111, -35], "600 K": [-560, -366, -196, -66], "900 K": [-449, -439, -254, -93]}, "second": {"300 K": [-390, -208, -106, -68], "600 K": [-571, -379, -224, -114], "900 K": [-210, -473, -299, -142]}, "third": {"300 K": [-386, -204, -120, -74], "600 K": [-588, -398, -248, -107], "900 K": [-331, -489, -310, -137]}}, "conductivity_over_relaxation_time_1e18_per_ohm_m_s": {"300 K": [0.074, 0.69, 4.8, 27], "600 K": [0.046, 0.45, 3.8, 24], "900 K": [0.048, 0.32, 3.0, 21]}, "conductivity_over_relaxation_time_by_axis_1e18_per_ohm_m_s": {"best conducting": {"300 K": [0.15, 1.5, 11, 51], "600 K": [0.097, 0.95, 8.0, 44], "900 K": [0.09, 0.65, 6.0, 37]}, "second": {"300 K": [0.054, 0.5, 3.0, 22], "600 K": [0.032, 0.31, 2.6, 21], "900 K": [0.043, 0.25, 2.3, 20]}, "third": {"300 K": [0.015, 0.13, 0.73, 8.0], "600 K": [0.009, 0.088, 0.77, 7.2], "900 K": [0.012, 0.075, 0.72, 6.4]}}, "undoped_seebeck_coefficient_microvolt_per_K": {"600 K": 109, "900 K": 113}, "undoped_seebeck_coefficient_with_scattering_by_density_of_states_microvolt_per_K": {"600 K": -403, "900 K": -210}, "undoped_seebeck_coefficient_by_axis_microvolt_per_K": {"best conducting": {"600 K": -151, "900 K": -62}, "second": {"600 K": 452, "900 K": 333}, "third": {"600 K": 328, "900 K": 196}}, "undoped_conductivity_over_relaxation_time_1e18_per_ohm_m_s": {"600 K": 0.00095, "900 K": 0.037}, "undoped_conductivity_over_relaxation_time_by_axis_1e18_per_ohm_m_s": {"best conducting": {"600 K": 0.0016, "900 K": 0.059}, "second": {"600 K": 0.001, "900 K": 0.043}, "third": {"600 K": 0.00024, "900 K": 0.01}}, "undoped_carriers_of_each_sign_per_cm3": {"600 K": 9600000000000000.0, "900 K": 5.1e+17}, "fermi_level_above_the_conduction_band_bottom_eV": {"300 K": [-0.05, 0.01, 0.11, 0.27], "600 K": [-0.19, -0.07, 0.06, 0.25], "900 K": [-0.36, -0.19, -0.01, 0.23]}, "conductivity_mass_in_electron_masses": {"300 K": [0.38, 0.41, 0.59, 1.0], "600 K": [0.61, 0.63, 0.74, 1.2], "900 K": [0.87, 0.87, 0.94, 1.3]}, "seebeck_mass_in_electron_masses": {"300 K": [0.49, 0.53, 0.87, 1.6], "600 K": [0.87, 0.89, 1.1, 1.5], "900 K": [1.1, 1.2, 1.2, 1.4]}, "highest_power_factor_over_relaxation_time_1e10_W_per_m_K2_s": {"300 K": 8.3, "600 K": 21, "900 K": 31}, "doping_at_that_power_factor_per_cm3": {"300 K": 4e+20, "600 K": 4e+20, "900 K": 5e+20}, "seebeck_coefficient_at_that_power_factor_microvolt_per_K": {"300 K": -74, "600 K": -130, "900 K": -160}, "with_a_coefficient_of_at_least_100_microvolt_per_K": {"highest_power_factor_over_relaxation_time_1e10_W_per_m_K2_s": {"300 K": 6.6}, "doping_at_that_power_factor_per_cm3": {"300 K": 2e+20}, "seebeck_coefficient_at_that_power_factor_microvolt_per_K": {"300 K": -100}}, "gap_of_these_bands_eV": 0.92}, "structure": {"cell": {"a": 15.835, "b": 4.021, "c": 11.404, "beta": 127.47}, "sites": [["Bi", "4i", 0.1053, 0, 0.3844], ["Bi", "4i", 0.203, 0, 0.1047], ["S", "4i", 0.1565, 0, 0.841], ["S", "4i", 0.2866, 0, 0.6509], ["S", "4i", 0.4229, 0, 0.4653], ["S", "4i", 0.4642, 0, 0.052]], "relaxed_in": "r²SCAN+rVV10", "starting_structure": "a calculated one from the Materials Project"}, "ground_state": {"method": "r²SCAN+rVV10", "program": "dft", "energy_above_hull_meV_per_atom": 11, "magnetic_order": "none"}, "notes_on_the_results": {"notes": ["The undoped crystal's own electrons and holes change the coefficient by 10 μV/K or more up to 10¹⁸ per cm³ at 900 K, and the second set's often at heavier doping and lower temperature too. Those values hang on the gap, and on giving electrons and holes the same relaxation time. r²SCAN usually makes a gap too narrow. HSE06 gives these bands a gap of 1.23 eV.", "The bands have a gap of 0.92 eV, against a gap of 1.34 eV without spin–orbit coupling.", "Within 0.3 eV of their bottom, the conduction bands have minima at Γ (one valley) and at a point near k = (0.93, 0.26, −0.62) (2 valleys, 0.18 eV higher). Here k is in the reciprocal axes of the conventional cell. Valleys with a barrier of under 15 meV between them count as one.", "The undoped values hang on the gap, and the coefficient above all on the assumption that electrons and holes have the same relaxation time. At 600 and 900 K the two sets disagree even in its sign, so the bands alone don't settle it. At 600 K they hold only for a perfect crystal, since a real one's defects can outnumber so few carriers. At 300 K the gap is too wide for the sums to give them.", "The highest power factor is sought among the dopings of 10¹⁷ to 10²¹ per cm³ that give the coefficient the carriers' own sign, and leave the Fermi level within 0.5 eV of the gap. At 300 K its coefficient is under 100 μV/K in size, so the carriers' own conduction of heat would leave a poor thermoelectric."]}, "run_times": {"this_property": ["r²SCAN single point, 2 runs (12 atoms): 10 s (40 k-points) and 14 s (135 k-points) on 4 vCPUs.", "r²SCAN single point with band energies, 3 runs (12 atoms, 40 k-points): from 8 s (bands at 63 k-points) to 10 s (bands at 68 k-points) on 16 vCPUs (Intel Xeon), summing to 28 s.", "r²SCAN single point with band energies (12 atoms, 40 k-points, bands at 26 k-points): 11 s on 4 vCPUs (AMD EPYC).", "r²SCAN+SOC single point with band energies, 3 runs (12 atoms, 40 k-points): from 70 s (bands at 40 k-points) to 7.4 min (bands at 264 k-points) on 16 vCPUs, summing to 14 min.", "BoltzTraP2, band interpolation and Boltzmann transport (12 atoms, 10 bands, 437 irreducible k-points): 6 s on 4 vCPUs (AMD EPYC).", "BoltzTraP2, band interpolation and search for valleys (12 atoms, 10 bands, 437 irreducible k-points): 5 s on 4 vCPUs (AMD EPYC).", "Together these used 3.9 vCPU-hours."]}}